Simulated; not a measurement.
{"material": "amorphous SiO₂/largely crystalline HfO₂ with an oxide layer of 75% Gd and 25% B", "family": "dipole layers between amorphous silica and largely crystalline hafnia", "design": {"dopant": "B", "codopant": "Gd", "share": 75}, "added_cations_1e14_per_cm2": {"B": 1.81, "Gd": 5.44}, "method": "Learned potentials made this structure. NEP89 quenched the two films, and PET-MAD relaxed them, and then, with every mass set to 25 u, melted the middle of the stack at 5000 K, held it at 3200 K for 4.5 ps, cooled it to 1400 K in 9 ps and then to 100 K, and relaxed it. r²SCAN in VASP at 420 eV (PAW, Γ point, dipole correction) then relaxed it for up to 12 steps, towards 0.12 eV/Å. Atoms tagged 0 stayed where the potentials put them, and those tagged 2 moved as one body. A threshold shift is the vacuum step of a blank, which is the same stack with a layer of HfO₂, less this stack's. The learned potential is poor for open 4f shells, so it melted Y in place of Gd, and only the DFT relaxation tells the two apart. There Gd is trivalent, with its 4f electrons held in the core, so their levels are left out of the gap. Our DFT code has no PAW file of Eu, Gd or Yb with 4f in the core, so VASP calculated these cells. The undoped ones are our DFT code's.", "check_against_measurements": "This method missed its check: for six elements, differences between mean shifts were 0.32 V off, where 0.25 was allowed and predicting no change gives 0.44. That supports a large change's direction, and not its size. The other quantities are unchecked. No measured shift was compared for B. Measured with Gd alone, in other stacks: about −0.35 V from a cap of unknown dose, though +0.11 V without the gate's silicon overlayer (Caraveo-Frescas et al., Applied Physics Letters, 2012).", "limits": "There is no silicon channel, gate metal or fixed charge, and the layer was put at the interface by hand. The potentials have no explicit long-range electrostatics. PET-MAD's energies favour large dipoles more than r²SCAN's do, so it probably exaggerates differences between layers. The slab's free faces can set its gap. The melt's height is fixed by an assumed volume for each oxide, which the added thickness mostly repeats.", "note": "This is one small glass. Its step scatters from glass to glass by 0.6 to 1.2 V, depending on the layer, so only the mean of many is a prediction. A state's shares are of its weight inside VASP's PAW spheres, and another division would give other shares.", "zero_of_the_shifts": "The blank only adds HfO₂ to HfO₂, which should shift nothing, yet its vacuum step lies 0.26 ± 0.05 V from that of the stack with no layer, for an unknown cause. So the zero of these shifts is unsure by about that much, and those from the blank were mostly more negative than the measured ones.", "threshold_shift_of_all_cells_V": {"mean": -0.361, "standard_error": 0.087, "cells": 128, "mean_from_the_stack_with_no_layer": -0.096}, "r2SCAN": {"vacuum_step_hafnia_less_silica_eV": -3.336, "slab_gap_eV": 0.982, "highest_filled_state_shares": {"O": 0.97, "Si": 0.03, "Hf": 0.0, "Gd": 0.0, "B": 0.0}, "lowest_empty_state_shares": {"O": 0.19, "Si": 0.0, "Hf": 0.8, "Gd": 0.0, "B": 0.0}, "threshold_shift_V": 2.588, "largest_force_left_eV_per_angstrom": 0.069, "dopants": {"B": {"effective_coordination_number": 2.92, "oxygen_bond_angstrom": 1.374, "share_of_its_oxygens_on_Si": 0.17, "share_of_its_oxygens_on_Hf": 0.83}, "Gd": {"effective_coordination_number": 5.04, "oxygen_bond_angstrom": 2.292, "share_of_its_oxygens_on_Si": 0.46, "share_of_its_oxygens_on_Hf": 0.65}}, "Si_O_Si_bridges": 41, "oxygens_on_one_Si": 14, "O_O_bonds": 0}, "structure_from_the_learned_potentials": {"cell_angstrom": [10.5, 10.5, 29.0], "elements": "O Si Si O Si Si O O O O O O O O Si Si O Si O O Si O Si O O O O O O O O O Si Si Si Si O Si O O O O O O O O O Si Si Si O O Si O Si Si Si O O Si O Si O O O O O O O O Si O O O O Hf O Hf Hf O O Hf O O Hf O O O O O O O O O Hf O O O O Hf Hf O Hf Hf Hf O O Hf O Hf O O Hf Hf Hf O Hf O Hf Hf O Hf O O O O O O O O O O O O Hf O O Hf O O Hf Hf O O O Gd O O O Gd O Gd Gd B Gd Gd O O O B O O O O", "tags": "00111101010010011110101010000111100000111001111110000100010111100000100121211221211121122222111212121221122221222221121211111112212111122221121211111111111111111111", "positions_angstrom": [[3.792, 8.636, 7.653], [7.759, 6.128, 5.92], [8.482, 1.051, 8.627], [2.69, 2.639, 9.754], [10.192, 8.931, 8.678], [1.67, 2.795, 10.994], [2.529, 9.743, 5.724], [3.942, 5.347, 9.825], [0.84, 8.974, 7.527], [9.727, 7.404, 8.887], [9.82, 1.981, 8.055], [0.315, 0.647, 6.036], [8.175, 1.23, 10.209], [5.934, 2.507, 5.629], [5.158, 8.145, 8.394], [3.111, 3.195, 16.202], [9.293, 6.097, 12.343], [3.23, 1.267, 9.01], [4.964, 3.01, 12.525], [5.305, 6.587, 8.012], [7.804, 0.726, 11.72], [7.894, 6.068, 7.531], [5.98, 8.518, 11.401], [7.062, 10.428, 5.584], [7.28, 2.063, 12.557], [6.581, 5.103, 5.472], [7.075, 1.338, 7.782], [5.059, 8.904, 5.346], [7.426, 7.683, 5.511], [5.215, 8.453, 9.97], [9.719, 7.937, 14.126], [0.692, 1.475, 10.99], [8.005, 5.894, 11.373], [0.003, 4.905, 6.059], [1.467, 10.311, 6.809], [2.9, 5.617, 5.853], [6.392, 8.9, 7.652], [5.436, 4.038, 5.937], [4.768, 8.408, 12.51], [7.094, 7.284, 11.433], [9.032, 0.154, 12.56], [0.161, 3.307, 5.906], [8.515, 2.015, 5.733], [7.082, 4.632, 11.792], [2.875, 0.164, 10.367], [0.433, 9.399, 10.061], [3.482, 5.265, 12.734], [10.422, 6.566, 13.42], [6.512, 3.483, 12.769], [7.073, 1.446, 6.163], [10.377, 5.223, 7.658], [4.625, 1.343, 8.361], [3.629, 8.592, 6.017], [8.602, 5.386, 9.937], [6.535, 8.962, 6.013], [9.963, 1.967, 6.435], [4.356, 5.309, 8.277], [3.646, 3.698, 14.758], [9.2, 5.596, 5.338], [3.617, 3.701, 13.122], [1.515, 9.862, 12.375], [1.308, 10.463, 10.87], [8.998, 9.995, 8.399], [1.372, 5.433, 5.385], [4.016, 4.548, 5.266], [2.956, 5.472, 7.478], [5.168, 4.098, 7.552], [2.117, 0.875, 7.882], [1.013, 4.242, 10.984], [3.246, 7.139, 5.445], [9.157, 5.873, 8.511], [2.514, 2.682, 12.455], [4.338, 7.413, 23.734], [2.789, 8.855, 17.809], [0.84, 10.228, 23.689], [5.963, 9.858, 19.556], [4.533, 3.706, 20.04], [0.84, 3.608, 22.199], [4.34, 8.859, 22.212], [5.105, 6.462, 15.962], [6.092, 5.023, 21.718], [2.742, 10.205, 19.553], [2.081, 6.092, 18.274], [9.369, 10.021, 17.967], [4.339, 3.607, 22.201], [0.815, 9.324, 19.885], [2.472, 6.617, 15.864], [6.092, 10.273, 21.728], [0.839, 4.973, 23.674], [7.837, 10.227, 23.689], [7.842, 4.974, 23.674], [2.59, 5.022, 21.718], [9.027, 1.322, 15.9], [7.658, 3.628, 20.111], [0.534, 8.818, 17.827], [7.837, 2.169, 23.73], [6.106, 9.264, 17.647], [7.837, 7.414, 23.733], [6.326, 4.459, 17.725], [6.088, 6.269, 23.304], [6.845, 5.19, 15.854], [4.337, 2.167, 23.732], [0.84, 8.861, 22.215], [7.602, 10.309, 16.875], [6.382, 5.247, 19.59], [2.59, 2.493, 21.917], [9.59, 7.746, 21.923], [7.839, 8.86, 22.213], [9.588, 10.273, 21.733], [2.857, 4.743, 19.519], [6.088, 7.746, 21.921], [2.589, 10.274, 21.73], [9.588, 6.268, 23.304], [9.588, 1.026, 23.313], [2.589, 6.269, 23.304], [9.696, 2.139, 19.218], [9.452, 4.415, 19.556], [0.839, 2.17, 23.729], [9.058, 0.344, 19.764], [6.089, 1.022, 23.311], [8.172, 3.563, 15.959], [3.743, 7.013, 17.431], [7.238, 0.889, 18.88], [1.521, 3.468, 16.21], [1.717, 0.688, 18.027], [6.629, 10.029, 11.626], [6.753, 1.616, 16.321], [9.588, 2.494, 21.919], [4.343, 10.225, 23.686], [4.546, 6.205, 19.11], [4.34, 4.973, 23.675], [4.244, 8.908, 20.113], [10.116, 4.383, 17.697], [0.814, 9.611, 16.034], [0.757, 5.592, 16.497], [9.59, 5.022, 21.717], [6.087, 2.494, 21.918], [7.838, 3.608, 22.2], [2.59, 7.748, 21.922], [10.297, 7.172, 17.237], [2.688, 10.456, 16.121], [2.589, 1.024, 23.312], [7.806, 9.2, 20.151], [0.839, 7.414, 23.733], [7.997, 6.711, 15.322], [10.459, 10.222, 14.025], [2.008, 0.814, 14.5], [3.785, 1.712, 16.453], [0.091, 5.536, 14.648], [3.743, 7.066, 14.129], [1.008, 4.009, 20.053], [0.102, 2.188, 17.283], [5.357, 2.444, 18.133], [7.964, 2.259, 15.978], [3.481, 10.499, 12.961], [2.259, 5.903, 10.963], [4.433, 0.795, 19.238], [8.218, 9.112, 15.422], [3.603, 3.921, 17.594], [8.605, 7.87, 14.995], [8.164, 5.989, 19.352], [3.682, 9.259, 14.853], [6.409, 4.242, 14.205], [1.345, 6.977, 12.776]]}, "structure_after_r2SCAN": {"cell_angstrom": [10.5, 10.5, 29.0], "elements": "O Si Si O Si Si O O O O O O O O Si Si O Si O O Si O Si O O O O O O O O O Si Si Si Si O Si O O O O O O O O O Si Si Si O O Si O Si Si Si O O Si O Si O O O O O O O O Si O O O O Hf O Hf Hf O O Hf O O Hf O O O O O O O O O Hf O O O O Hf Hf O Hf Hf Hf O O Hf O Hf O O Hf Hf Hf O Hf O Hf Hf O Hf O O O O O O O O O O O O Hf O O Hf O O Hf Hf O O O Gd O O O Gd O Gd Gd B Gd Gd O O O B O O O O", "tags": "00111101010010011110101010000111100000111001111110000100010111100000100121211221211121122222111212121221122221222221121211111112212111122221121211111111111111111111", "positions_angstrom": [[3.792, 8.636, 7.653], [7.759, 6.128, 5.92], [8.486, 1.036, 8.604], [2.625, 2.581, 9.759], [10.186, 8.907, 8.66], [1.604, 2.638, 10.998], [2.529, 9.743, 5.724], [3.998, 5.286, 9.832], [0.84, 8.974, 7.527], [9.713, 7.385, 8.897], [9.82, 1.981, 8.055], [0.315, 0.647, 6.036], [8.2, 1.174, 10.195], [5.934, 2.507, 5.629], [5.158, 8.145, 8.394], [3.306, 2.917, 16.014], [9.278, 5.87, 12.333], [3.247, 1.25, 8.984], [4.99, 2.814, 12.338], [5.305, 6.587, 8.012], [7.861, 0.614, 11.679], [7.894, 6.068, 7.531], [6.073, 8.404, 11.353], [7.062, 10.428, 5.584], [7.33, 1.924, 12.547], [6.581, 5.103, 5.472], [7.075, 1.338, 7.782], [5.059, 8.904, 5.346], [7.426, 7.683, 5.511], [5.246, 8.411, 9.968], [9.888, 7.675, 14.039], [0.666, 1.301, 10.994], [8.021, 5.744, 11.321], [0.003, 4.905, 6.059], [1.467, 10.311, 6.809], [2.9, 5.617, 5.853], [6.392, 8.9, 7.652], [5.436, 4.038, 5.937], [4.886, 8.264, 12.471], [7.164, 7.161, 11.379], [9.08, 0.01, 12.508], [0.161, 3.307, 5.906], [8.515, 2.015, 5.733], [7.062, 4.485, 11.648], [2.905, 0.092, 10.333], [0.445, 9.286, 10.053], [3.456, 5.046, 12.558], [10.516, 6.306, 13.288], [6.518, 3.324, 12.619], [7.073, 1.446, 6.163], [10.377, 5.223, 7.658], [4.625, 1.343, 8.361], [3.629, 8.592, 6.017], [8.666, 5.289, 9.906], [6.535, 8.962, 6.013], [9.963, 1.967, 6.435], [4.356, 5.309, 8.277], [3.795, 3.469, 14.588], [9.2, 5.596, 5.338], [3.649, 3.502, 12.953], [1.622, 9.686, 12.313], [1.353, 10.332, 10.831], [9.004, 9.977, 8.387], [1.372, 5.433, 5.385], [4.016, 4.548, 5.266], [2.956, 5.472, 7.478], [5.168, 4.098, 7.552], [2.117, 0.875, 7.882], [0.912, 4.065, 11.042], [3.246, 7.139, 5.445], [9.157, 5.873, 8.511], [2.512, 2.465, 12.412], [4.577, 7.028, 23.496], [2.974, 8.512, 17.643], [1.079, 9.843, 23.451], [6.187, 9.51, 19.336], [4.761, 3.346, 19.835], [1.079, 3.223, 21.961], [4.579, 8.474, 21.974], [5.264, 6.179, 15.838], [6.331, 4.638, 21.479], [2.98, 9.831, 19.348], [2.247, 5.749, 18.127], [9.603, 9.714, 17.776], [4.578, 3.222, 21.963], [1.063, 8.924, 19.708], [2.623, 6.308, 15.722], [6.331, 9.888, 21.489], [1.078, 4.588, 23.436], [8.076, 9.842, 23.45], [8.081, 4.589, 23.436], [2.829, 4.637, 21.48], [9.216, 1.049, 15.67], [7.864, 3.263, 19.886], [0.735, 8.44, 17.669], [8.076, 1.784, 23.492], [6.337, 8.98, 17.433], [8.076, 7.029, 23.495], [6.544, 4.14, 17.517], [6.328, 5.884, 23.066], [6.995, 4.934, 15.676], [4.576, 1.782, 23.494], [1.079, 8.476, 21.976], [7.824, 10.047, 16.692], [6.596, 4.888, 19.38], [2.829, 2.108, 21.679], [9.829, 7.362, 21.684], [8.078, 8.476, 21.975], [9.827, 9.888, 21.494], [3.08, 4.388, 19.295], [6.328, 7.361, 21.683], [2.828, 9.889, 21.492], [9.828, 5.883, 23.066], [9.827, 0.641, 23.075], [2.828, 5.884, 23.066], [9.885, 1.802, 19.007], [9.667, 4.029, 19.32], [1.078, 1.785, 23.491], [9.266, 0.008, 19.555], [6.328, 0.637, 23.073], [8.276, 3.288, 15.606], [3.897, 6.664, 17.266], [7.465, 0.543, 18.688], [1.721, 3.204, 16.07], [1.98, 0.387, 17.919], [6.693, 9.916, 11.605], [6.947, 1.31, 16.105], [9.827, 2.109, 21.68], [4.582, 9.84, 23.448], [4.742, 5.831, 18.928], [4.579, 4.588, 23.436], [4.501, 8.529, 19.89], [10.256, 4.021, 17.463], [0.992, 9.327, 15.947], [0.927, 5.262, 16.311], [9.829, 4.637, 21.479], [6.326, 2.109, 21.68], [8.077, 3.224, 21.962], [2.829, 7.363, 21.684], [10.463, 6.831, 17.056], [2.851, 10.17, 15.971], [2.828, 0.639, 23.074], [8.037, 8.852, 19.934], [1.078, 7.029, 23.495], [8.129, 6.465, 15.191], [10.54, 9.99, 13.934], [2.1, 0.627, 14.477], [3.98, 1.433, 16.27], [0.251, 5.248, 14.487], [3.905, 6.785, 13.944], [1.228, 3.627, 19.828], [0.341, 1.802, 17.06], [5.566, 2.099, 17.914], [8.132, 1.982, 15.701], [3.628, 10.333, 12.8], [2.137, 5.743, 10.719], [4.668, 0.425, 19.075], [8.369, 8.864, 15.248], [3.814, 3.632, 17.409], [8.756, 7.609, 14.859], [8.374, 5.619, 19.168], [3.781, 9.004, 14.703], [6.39, 4.122, 14.036], [1.389, 6.771, 12.594]]}, "run_times": ["melt and quench of 2 cells with the learned potential PET-MAD, 64 runs (164 atoms): 2,567 to 9,556 s each on 4 vCPUs (AMD EPYC, Intel Xeon).", "r²SCAN relaxation in VASP, 128 runs (164 atoms): 756 to 5,720 s each on 16 vCPUs (AMD EPYC, Intel Xeon).", "HSE06 single point in VASP, 4 runs (164 atoms): 1,456 to 2,248 s each on 16 vCPUs (AMD EPYC, Intel Xeon)."]}